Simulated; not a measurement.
{"formula": "La2SnP", "space_group": "Cmcm", "property": "Mössbauer parameters", "of": {"nucleus": "119Sn"}, "method": {"name": "r²SCAN+rVV10", "program": "dft", "known_error": "In our tests its isomer shifts missed 27 measured ones by 0.12 mm/s on average, and its splittings were typically a quarter off, and too large for tin(II)."}, "notes": ["The parameters are for atoms at rest. Velocities are for the γ ray of 23.87 keV. The splitting has the sign of eQVzz, for the excited level's tabulated quadrupole moment Q of −132 mb (Stone, IAEA, INDC(NDS)-0833, 2021).", "The isomer shift is against CaSnO₃ or SnO₂, from the density at the nucleus by a straight line that is fitted to the measured shifts of 27 sites. How well it ranks similar crystals hasn't been tested.", "Spin–orbit coupling is left out, which can move the gradients at and beside Sn. In our tests it moved some heavy elements' by next to nothing, and Bi's in Bi₂Se₃ by over half."], "structure": {"cell": {"a": 4.523, "b": 24.31, "c": 4.348}, "sites": [["La", "4c", 0, 0.0716, 0.25], ["La", "4c", 0, 0.3095, 0.25], ["Sn", "4c", 0, 0.4584, 0.25], ["P", "4c", 0, 0.1898, 0.25]], "relaxed_in": "r²SCAN+rVV10", "starting_structure": "a calculated one from the Alexandria database"}, "values": {"sites": {"Sn": {"isomer_shift_mm_per_s": 1.99, "quadrupole_splitting_mm_per_s": 1.63, "Vzz_1e21_V_per_m2": -19.7, "asymmetry": 0.01, "Vzz_axis": "along a"}}}, "ground_state": {"method": "r²SCAN+rVV10", "program": "dft", "energy_above_hull_meV_per_atom": 27, "magnetic_order": "none"}, "notes_on_the_results": {"notes": ["By Löwdin's projections, Sn's valence shell holds 1.36 s and 2.93 p electrons, of which the p orbital along the axis of Vzz holds 1.12 electrons, and the two across it 0.90 each on average. These counts move charge from anions to cations, so they compare only between sites with like neighbours, and to about 0.03 electron. In our tests such counts followed large changes of a gradient, but not always those of about 10%. In a few test crystals an s electron was worth about +3.6 mm/s of shift, and a p electron −0.4."]}, "run_times": {"this_property": ["r²SCAN+rVV10 single point with electric field gradients, 2 runs (8 atoms): 17 s (800 k-points) and 26 s (1,728 k-points) on 16 vCPUs (AMD EPYC).", "r²SCAN+rVV10 single point (8 atoms, 384 k-points): 16 s on 16 vCPUs (AMD EPYC).", "Together these used 16 vCPU-minutes."]}}